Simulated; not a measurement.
{"material": "amorphous Si₅₇Al₁₆Mg₁₆Sr₁₁ oxide", "family": "silicate glasses and oxynitrides", "design": {"base": "Si", "second": "Al", "second_percent": 16, "third": "Mg", "third_percent": 16, "fourth": "Sr", "fourth_percent": 11, "nitrogen": 0}, "nominal_atomic_percent": {"Al": 6.04, "Mg": 6.04, "O": 62.26, "Si": 21.51, "Sr": 4.15}, "method": "One cell of this glass, which learned potentials quenched from the melt and DFT then relaxed. One cell's values scatter about the glass's. Springs kept the hot anions from pairing. So fast a quench leaves more disorder than a real glass has, and the composition may really crystallise or unmix. VASP then calculated the cells in r²SCAN+rVV10 at one k-point, without spin. A learned potential proposes how the ions follow a strain or a field, and directions in which it slides are pinned. That can leave one cell's modulus a fifth too high. The moduli are Voigt's averages, an upper bound. Neighbours are counted within 1.32 times the cation's usual distance to its three nearest anions, and their means are over the cations. The mean bond length averages each kind of bond's median. The formation energy is from the elements' crystals and molecules, with no correction. The electrons' responses are plain r²SCAN's. The spectrum is of independent electrons on a finer mesh, with the empty bands raised by HSE06's shift. Tauc's line is fitted where α is 30,000 to 200,000 per cm, and no gap is given where it ends well below the cells' lowest transitions. The index is at 633 nm, from ε∞ in a finite field, with that spectrum's dispersion.", "check_against_measurements": {"summary": "Against measurements on dense films and bulk glasses of oxides and oxynitrides, this method's mean error, and its root-mean-square error in a change, were: density 1% low and 5% (45 cases); Young's modulus 18% low and 21% (29 cases); index 1% high and 3% (34 cases); dielectric constant κ 3% low and 37% (76 cases); Tauc gap 13% low and 23% (31 cases, and 1 with no value). Over amorphous materials of all sorts, they were 1% high and 2% for 50 bond lengths, and 1% high and 13% for 53 coordination numbers. No formation energy or thermal conductivity was compared.", "properties": {"density": {"bar": "met", "least_change_taken_as_resolved": "12%"}, "Young's modulus": {"bar": "missed, with an error in a change of 21% (23% among films), against a bar of 11% and 64% for predicting no change", "least_change_taken_as_resolved": "26%"}, "refractive index": {"bar": "missed, with an error in a change of 4.1% among films, against a bar of 3.5% and 19% for predicting no change", "least_change_taken_as_resolved": "7%"}, "dielectric constant κ": {"bar": "missed, with an error in a change of 37% (45% among films), against a bar of 15% and 90% for predicting no change", "least_change_taken_as_resolved": "57%"}, "Tauc gap": {"bar": "missed, with an error in a change of 23%, against a bar of 9% and 39% for predicting no change", "least_change_taken_as_resolved": "26%"}, "mean bond length": {"bar": "missed, with an error in a change of 2.7% among films, against a bar of 2% and 22% for predicting no change", "least_change_taken_as_resolved": "4%"}, "mean coordination number": {"bar": "missed, with an error in a change of 13% (15% among films), against a bar of 10% and 69% for predicting no change", "least_change_taken_as_resolved": "17%"}}}, "atoms_in_the_cell": {"Al": 6, "Mg": 6, "O": 63, "Si": 22, "Sr": 4}, "density_g_per_cm3": 2.771, "mean_coordination": 4.5, "mean_bond_length_angstrom": 1.896, "formation_energy_ev_per_atom": -3.055, "failures": ["It gave no elastic constants. They came out unstable, which this method's noise can cause."], "structure_from_the_learned_potential": {"cubic_cell_side_angstrom": 11.162, "positions_angstrom": {"Al": [[1.405, 5.116, 8.503], [4.007, 0.71, 6.45], [1.394, 0.251, 4.481], [7.326, 8.882, 4.72], [3.063, 5.48, 3.05], [7.259, 5.443, 0.165]], "Mg": [[10.053, 6.85, 7.482], [9.607, 10.237, 3.871], [5.693, 9.154, 10.148], [9.871, 6.97, 10.181], [10.248, 6.952, 1.812], [5.433, 9.343, 1.951]], "O": [[8.663, 9.887, 2.243], [2.191, 9.889, 1.525], [2.71, 10.735, 5.549], [7.924, 1.43, 6.653], [0.042, 0.812, 5.392], [7.9, 10.57, 4.895], [9.928, 5.946, 3.442], [9.032, 7.8, 0.556], [1.647, 2.925, 5.516], [3.202, 3.867, 3.634], [6.999, 6.12, 1.777], [7.496, 3.888, 6.072], [8.843, 5.123, 10.478], [4.097, 9.485, 7.231], [4.565, 6.332, 2.886], [6.515, 5.916, 7.235], [5.782, 8.037, 8.534], [10.097, 1.221, 10.73], [2.189, 5.62, 9.995], [6.761, 1.558, 4.197], [11.099, 7.848, 8.868], [1.437, 9.501, 7.487], [1.827, 5.97, 4.244], [8.816, 6.173, 5.938], [4.16, 2.113, 5.458], [1.979, 9.272, 10.027], [2.138, 5.157, 1.574], [10.926, 10.417, 9.253], [8.708, 10.232, 10.714], [9.018, 8.304, 4.528], [6.949, 1.447, 1.382], [6.158, 10.406, 8.675], [2.361, 1.409, 3.612], [2.455, 8.083, 5.564], [10.882, 3.542, 10.269], [6.734, 9.066, 0.571], [11.076, 7.127, 5.671], [6.567, 8.718, 6.261], [1.777, 5.991, 7.035], [3.054, 1.116, 7.872], [6.332, 8.197, 3.394], [0.437, 2.046, 7.651], [2.341, 3.603, 8.436], [4.872, 1.997, 10.868], [5.673, 0.063, 6.234], [0.378, 10.574, 3.326], [8.435, 7.17, 8.625], [6.477, 3.892, 0.289], [0.108, 6.287, 0.302], [6.359, 2.769, 8.277], [6.356, 6.043, 9.918], [4.267, 9.435, 0.231], [1.527, 1.638, 10.032], [6.677, 5.866, 4.48], [10.302, 3.341, 5.467], [0.301, 8.181, 2.522], [0.724, 2.306, 1.291], [5.049, 2.493, 2.319], [11.029, 10.167, 0.723], [8.853, 3.29, 8.425], [2.566, 7.444, 0.638], [10.7, 5.251, 8.519], [5.196, 11.033, 2.76]], "Si": [[6.87, 6.807, 8.57], [7.041, 0.646, 5.524], [2.949, 2.63, 4.569], [5.74, 9.407, 7.458], [1.554, 6.716, 5.626], [10.226, 10.78, 10.65], [0.646, 9.616, 2.038], [8.305, 9.216, 0.851], [2.675, 9.372, 6.486], [0.175, 2.313, 6.043], [0.783, 9.199, 8.926], [0.251, 2.194, 10.953], [5.818, 2.576, 0.862], [2.748, 8.973, 0.253], [7.324, 5.462, 5.894], [1.704, 6.084, 0.314], [6.141, 6.557, 3.079], [1.867, 2.049, 8.44], [9.737, 6.855, 4.72], [7.64, 2.903, 7.339], [6.031, 1.211, 2.803], [9.729, 4.251, 9.405]], "Sr": [[0.291, 3.92, 3.321], [2.973, 1.209, 1.246], [4.672, 4.039, 9.331], [7.203, 1.011, 9.814]]}}, "structure_relaxed_by_dft": {"cubic_cell_side_angstrom": 11.103, "positions_angstrom": {"Al": [[1.411, 5.078, 8.435], [3.992, 0.666, 6.444], [1.38, 0.287, 4.428], [7.308, 8.839, 4.679], [3.042, 5.454, 3.019], [7.242, 5.433, 0.172]], "Mg": [[9.98, 6.814, 7.435], [9.569, 10.207, 3.849], [5.662, 9.14, 10.085], [9.82, 6.959, 10.123], [10.206, 6.884, 1.798], [5.353, 9.298, 1.951]], "O": [[8.589, 9.862, 2.241], [2.174, 9.824, 1.513], [2.683, 10.698, 5.491], [7.901, 1.413, 6.648], [0.006, 0.838, 5.322], [7.9, 10.512, 4.895], [9.866, 5.872, 3.416], [8.969, 7.741, 0.575], [1.651, 2.888, 5.521], [3.264, 3.892, 3.692], [6.962, 6.074, 1.783], [7.455, 3.858, 6.023], [8.816, 5.119, 10.429], [4.07, 9.48, 7.172], [4.51, 6.358, 2.842], [6.46, 5.868, 7.214], [5.729, 8.016, 8.478], [10.019, 1.202, 10.725], [2.221, 5.589, 9.909], [6.75, 1.553, 4.185], [11.029, 7.808, 8.797], [1.403, 9.46, 7.401], [1.78, 5.925, 4.183], [8.747, 6.152, 5.902], [4.164, 2.078, 5.467], [1.961, 9.225, 9.939], [2.156, 5.097, 1.533], [10.842, 10.38, 9.184], [8.627, 10.154, 10.65], [8.988, 8.256, 4.469], [6.899, 1.405, 1.373], [6.153, 10.38, 8.622], [2.365, 1.443, 3.58], [2.455, 8.037, 5.496], [10.835, 3.517, 10.237], [6.661, 8.984, 0.588], [11.018, 7.071, 5.646], [6.551, 8.652, 6.218], [1.814, 5.945, 6.977], [3.045, 1.055, 7.871], [6.299, 8.168, 3.373], [0.423, 1.963, 7.639], [2.314, 3.548, 8.393], [4.823, 2.036, 10.814], [5.665, 0.023, 6.202], [0.375, 10.524, 3.289], [8.383, 7.143, 8.582], [6.533, 3.849, 0.282], [0.141, 6.288, 0.273], [6.304, 2.761, 8.224], [6.312, 6.029, 9.89], [4.233, 9.488, 0.202], [1.512, 1.594, 10.02], [6.593, 5.825, 4.459], [10.254, 3.382, 5.521], [0.309, 8.102, 2.543], [0.713, 2.28, 1.333], [5.035, 2.51, 2.324], [10.956, 10.044, 0.699], [8.799, 3.267, 8.406], [2.616, 7.406, 0.606], [10.66, 5.21, 8.455], [5.125, 10.984, 2.782]], "Si": [[6.815, 6.785, 8.532], [7.032, 0.638, 5.508], [2.967, 2.63, 4.576], [5.726, 9.392, 7.39], [1.55, 6.669, 5.573], [10.146, 10.703, 10.594], [0.638, 9.534, 2.028], [8.23, 9.156, 0.865], [2.653, 9.33, 6.416], [0.167, 2.305, 6.048], [0.761, 9.163, 8.846], [0.24, 2.169, 10.936], [5.798, 2.579, 0.863], [2.739, 8.945, 0.22], [7.259, 5.433, 5.863], [1.734, 6.052, 0.285], [6.089, 6.537, 3.061], [1.856, 1.991, 8.426], [9.688, 6.805, 4.683], [7.6, 2.895, 7.306], [5.991, 1.205, 2.804], [9.693, 4.233, 9.366]], "Sr": [[0.265, 3.864, 3.327], [2.977, 1.187, 1.223], [4.632, 4.065, 9.268], [7.188, 1.049, 9.761]]}}, "run_times": ["melt and quench on the learned potential PET-MAD-S 1.6 (with VASP's single points, to correct its pressure), 6 runs (98 to 101 atoms): 2,470 to 3,075 s each on 4 vCPUs (Intel Xeon).", "r²SCAN+rVV10 relaxation in VASP, 6 runs (98 to 101 atoms): 201 to 512 s each on 16 vCPUs (AMD EPYC, Intel Xeon).", "r²SCAN response to a field in VASP, 4 runs (98 to 101 atoms): 703 to 1,437 s each on 16 vCPUs (AMD EPYC, Intel Xeon).", "r²SCAN+rVV10 force constants in VASP, 4 runs (98 to 101 atoms): 583 to 713 s each on 16 vCPUs (AMD EPYC).", "r²SCAN+rVV10 elastic constants in VASP, 5 runs (98 to 101 atoms): 542 to 965 s each on 16 vCPUs (AMD EPYC, Intel Xeon).", "HSE06 levels in VASP, 4 runs (98 to 101 atoms): 107 to 172 s each on 16 vCPUs (AMD EPYC, Intel Xeon).", "r²SCAN optical spectrum in VASP, 4 runs (98 to 101 atoms): 374 to 590 s each on 16 vCPUs (AMD EPYC, Intel Xeon).", "r²SCAN response to a field in VASP (again, by damped steps, as the Born charges had missed their sum rule) (98 atoms): 843 s on 16 vCPUs (Intel Xeon).", "r²SCAN+rVV10 elastic constants in VASP, with no result: 882 s on 16 vCPUs (AMD EPYC)."]}